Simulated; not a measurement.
{"formula": "C30H24Cl2CuN4O2", "space_group": "P-1", "property": "relaxed structure and formation energy", "method": {"name": "r²SCAN+rVV10", "program": "dft", "known_error": "On molecular and organic crystals with hydrogen in our tests, none with a Hubbard U, it put 14 formation energies 0.1 eV per atom below their measured enthalpies, and made volumes 5% too small, on average. Its competing phases and elements may have used any of our builds. Put on one zero, their energies agreed within 0.13 meV per atom in nine of ten, but about one magnetic run in fifty ended in another state."}, "notes": ["The hull is built from a list of measured and predicted phases of these elements, in the same method. Most of those were relaxed by a learned potential and then loosely by DFT, which in a few left the potential's cell as it was.", "In our tests the cohesive energies of 22 transition metals missed by 0.4 eV per atom on average, and a compound carries its elements' errors in proportion.", "The formation energy leaves out zero-point energy, which matters with so much hydrogen.", "The cohesive energy is relative to free atoms, and not to free molecules.", "An organic compound can lie far above the hull and still keep, since its bonds change only over high barriers.", "The groups are judged by their atoms' distances, and leave out bonds to metals.", "A label such as N1 counts that element's sites, in the structure's order.", "The formation energy is relative to N₂ molecules, H₂ molecules, fcc Cu, graphite, O₂ molecules and Cl₂ molecules.", "Our list of phases has no other structure of this formula, so none was compared.", "r²SCAN binds monovalent Cu in halides too weakly against divalent Cu and the metal, by 0.3 to 0.5 eV for each Cu atom in our tests against measurement. So it makes the real CuCl, CuBr and CuI unstable, and halides with less Cu too stable.", "Without a U, the gap in r²SCAN+rVV10 of a compound with moments on an open d shell can be several times too narrow.", "r²SCAN+rVV10 can choose the wrong magnetic order, or give one to a crystal that really has none."], "caution": "Some of these results are doubtful; see the notes after them.", "structure": {"cell": {"a": 7.996, "b": 9.058, "c": 9.518, "alpha": 75.15, "beta": 75.93, "gamma": 80.5}, "sites": [["N", "2i", 0.1043, 0.8254, 0.139], ["N", "2i", 0.2046, 0.5327, 0.9442], ["H", "2i", 0.05, 0.223, 0.3574], ["H", "2i", 0.1099, 0.2365, 0.5993], ["H", "2i", 0.1137, 0.5336, 0.7588], ["H", "2i", 0.1922, 0.347, 0.8556], ["H", "2i", 0.2242, 0.8625, 0.6485], ["H", "2i", 0.2806, 0.5717, 0.383], ["H", "2i", 0.3398, 0.4774, 0.7433], ["H", "2i", 0.3793, 0.9278, 0.1729], ["H", "2i", 0.3961, 0.2431, 0.0118], ["H", "2i", 0.4413, 0.937, 0.4129], ["H", "2i", 0.4474, 0.3133, 0.4293], ["H", "2i", 0.5102, 0.1562, 0.2412], ["Cu", "1a", 0, 0, 0], ["C", "2i", 0.0103, 0.8003, 0.406], ["C", "2i", 0.0449, 0.807, 0.5401], ["C", "2i", 0.1246, 0.6744, 0.9597], ["C", "2i", 0.1328, 0.8426, 0.2754], ["C", "2i", 0.1553, 0.6957, 0.1036], ["C", "2i", 0.2001, 0.8555, 0.5434], ["C", "2i", 0.2127, 0.4682, 0.8182], ["C", "2i", 0.2474, 0.5537, 0.1699], ["C", "2i", 0.2792, 0.4594, 0.0667], ["C", "2i", 0.2866, 0.8949, 0.2762], ["C", "2i", 0.3062, 0.5012, 0.3022], ["C", "2i", 0.3198, 0.8994, 0.4116], ["C", "2i", 0.3727, 0.3162, 0.0904], ["C", "2i", 0.3994, 0.3564, 0.3276], ["C", "2i", 0.4336, 0.267, 0.2224], ["O", "2i", 0.0402, 0.7659, 0.8783], ["Cl", "2i", 0.2703, 0.0541, 0.8672]], "relaxed_in": "r²SCAN+rVV10", "before_relaxation": {"source": "a measured one from the Crystallography Open Database", "space_group": "P-1", "cell": {"a": 8.087, "b": 9.242, "c": 9.61, "alpha": 75.94, "beta": 75, "gamma": 79.11}, "sites": [["N", "2i", 0.1111, 0.8267, 0.1351], ["N", "2i", 0.2047, 0.5358, 0.9404], ["H", "2i", 0.0258, 0.2119, 0.3785], ["H", "2i", 0.085, 0.2213, 0.6002], ["H", "2i", 0.1267, 0.5302, 0.7616], ["H", "2i", 0.1884, 0.3701, 0.8472], ["H", "2i", 0.2334, 0.858, 0.6244], ["H", "2i", 0.2895, 0.5632, 0.3619], ["H", "2i", 0.3245, 0.4752, 0.7502], ["H", "2i", 0.3747, 0.9146, 0.1826], ["H", "2i", 0.3826, 0.2555, 0.0169], ["H", "2i", 0.4335, 0.9205, 0.4058], ["H", "2i", 0.4354, 0.3186, 0.4044], ["H", "2i", 0.4858, 0.1706, 0.232], ["Cu", "1a", 0, 0, 0], ["C", "2i", 0.0191, 0.8064, 0.4013], ["C", "2i", 0.0547, 0.8125, 0.5337], ["C", "2i", 0.1299, 0.6779, 0.956], ["C", "2i", 0.1415, 0.8423, 0.2715], ["C", "2i", 0.1609, 0.6984, 0.0988], ["C", "2i", 0.2097, 0.8547, 0.5356], ["C", "2i", 0.2117, 0.4724, 0.8141], ["C", "2i", 0.2505, 0.5551, 0.1636], ["C", "2i", 0.2777, 0.4616, 0.0619], ["C", "2i", 0.2956, 0.8877, 0.2706], ["C", "2i", 0.3085, 0.5026, 0.2933], ["C", "2i", 0.3296, 0.8922, 0.4043], ["C", "2i", 0.3649, 0.3166, 0.0847], ["C", "2i", 0.3961, 0.3564, 0.3181], ["C", "2i", 0.4248, 0.2667, 0.2143], ["O", "2i", 0.0505, 0.7715, 0.8751], ["Cl", "2i", 0.2641, 0.0575, 0.8684]]}}, "values": {"formation_energy_eV_per_atom": -0.091, "energy_above_hull_meV_per_atom": 224, "cohesive_energy_eV_per_atom": 5.15, "band_gap_eV": 1.27, "gap_is_direct": false, "least_direct_gap_eV": 1.34, "density_g_per_cm3": 1.57, "volume_Å3_per_atom": 10.2, "magnetic_order": "ferromagnetic", "kind_of_order_is_decided_in_this_method": false, "net_moment_μB_per_formula_unit": 1.0, "covalent_groups_of_non_metals_per_formula_unit": {"C15H12N2O": 2}, "dimensions_of_bonding": 0, "is_polar": false, "nearest_neighbours_Å": {"H–C": 1.08, "C–O": 1.22, "N–C": 1.28, "C–C": 1.38, "N–Cu": 1.99, "Cu–Cl": 2.28}, "neighbours": {"N1": "2 C at 1.28 and 1.42 Å (118° apart) and 1 Cu at 1.99 Å", "N2": "3 C (1 at 1.36, 1 at 1.40 and 1 at 1.45 Å)", "H1, H2, H3, H4, H5, H6, H7, H8, H9, H10, H11 and H12": "1 C at 1.08 to 1.09 Å", "Cu": "2 N at 1.99 Å (180° apart), 2 Cl at 2.28 Å and 2 O at 2.61 Å [CuN₂Cl₂ square]", "C1, C2, C6, C10, C11, C12, C13, C14 and C15": "1 H at 1.08 Å and 2 C at 1.38 to 1.40 Å (C–C–C 117 to 122°)", "C3": "1 O at 1.22 Å, 1 N at 1.36 Å and 1 C at 1.51 Å", "C4, C5 and C9": "2 C at 1.38 to 1.51 Å and 1 N at 1.28 to 1.42 Å", "C7": "3 H at 1.09 Å and 1 N at 1.45 Å", "C8": "3 C (1 at 1.39, 1 at 1.41 and 1 at 1.45 Å)", "O": "1 C at 1.22 Å and 1 Cu at 2.61 Å (C–O–Cu 99°)", "Cl": "1 Cu at 2.28 Å"}, "shortest_distances_of_other_pairs_Å": {"Cu–C": 2.86}, "lowest_mixture_of_other_formulas": [{"formula": "C", "share_of_atoms": 0.452}, {"formula": "NH3·H2O", "space_group": "Pbca", "share_of_atoms": 0.222, "formation_energy_eV_per_atom": -0.675}, {"formula": "NH4Cl", "space_group": "P-43m", "share_of_atoms": 0.191, "formation_energy_eV_per_atom": -0.706, "structure_is_from": "the Materials Project"}, {"formula": "CH4", "space_group": "I-43m", "share_of_atoms": 0.119, "formation_energy_eV_per_atom": -0.258, "structure_is_from": "the Materials Project"}, {"formula": "Cu", "share_of_atoms": 0.016}], "energy_above_that_mixture_meV_per_atom": 224}, "measured": ["Measured at 100 K: a = 8.087 Å, b = 9.242 Å, c = 9.610 Å, α = 75.94°, β = 75.00° and γ = 79.11° (Smirnov et al., New Journal of Chemistry, 2019; COD 7057899). The relaxed volume is 3.7% smaller. In the measured cell, the relaxed fractional coordinates put every atom but H within 0.12 Å of its measured place, and every H within 0.28 Å. A measured place of H is often rough, above all where it was found with X-rays, which hardly see H and put it too near the atom that it is bonded to."], "notes_on_the_results": {"notes": ["DFT reaches this structure both by itself and after a learned potential has taken the relaxation's first steps. No distortion of lower symmetry was looked for, except any that an order of spins or orbitals brings, so the crystal may be unstable against one.", "Another state ties with parallel spins, which are shown by convention.", "The strongest bonds, judged by their lengths, form separate CuC₃₀O₂N₄H₂₄Cl₂ groups, and the shortest contact between those is H–H at 2.27 Å. Between atoms other than H it is C–O at 3.08 Å.", "The magnetic order is undecided, since the lowest states are too close to rank with confidence. The spins lie 8.0 Å or more apart and hardly couple, so they would be paramagnetic at all but the lowest temperatures.", "The gap depends on the order: in r²SCAN+rVV10 and on the same k-points, another state, with opposed spins and no net moment, has a gap that is 0.08 eV wider.", "The band gap is indirect, from the zone-boundary point k = (0.5, 0, 0) to the zone-boundary point k = (0, 0.5, 0). Both edges of the gap belong to the majority spin. The least direct gap within one spin lies at the zone-boundary point k = (0, 0.5, 0). Here k is in the reciprocal axes of the conventional cell."]}, "run_times": {"relaxation_and_ground_state": ["The learned potential PET-MAD, first guess at the structure, which DFT may not use (63 atoms): 61 s on 4 vCPUs (AMD EPYC).", "r²SCAN+rVV10 single point, 18 runs: from 6 s (63 atoms, 12 k-points, light settings) to 21 s (126 atoms, 6 k-points, spin-polarised, light settings) on 16 vCPUs, summing to 4.2 min.", "r²SCAN+rVV10 relaxation, 5 runs (spin-polarised): from 26 s (63 atoms, 18 k-points, 2 steps) to 86 s (126 atoms, 32 k-points, 2 steps) on 16 vCPUs, summing to 4.5 min.", "r²SCAN+rVV10 single point with band energies, 2 runs (63 atoms, 64 k-points, spin-polarised): 76 s (bands at 29 k-points) and 77 s (bands at 76 k-points) on 16 vCPUs.", "Together these used 3.1 vCPU-hours."]}}